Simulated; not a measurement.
{"formula": "C12H11CdCl2N5O3", "space_group": "P-1", "property": "Bader charges", "method": {"name": "r²SCAN+rVV10, with Bader's analysis of the density", "program": "our DFT code", "known_error": "In our tests on over 100 crystals, our DFT code's and VASP's mean charges of an element differed by 0.01 e in the median, and by about 0.3 e at most, in perchlorates, where our DFT code's match a calculation with all the electrons."}, "notes": ["Sites are numbered by element in the order of the structure's list, and are given only where an element's atoms differ by 0.05 e or more.", "A Bader charge is not an oxidation state: in a salt it's usually smaller, and in an alloy it also counts how the atoms share the space.", "Our own script averages the atoms' charges, and gives any maximum of the density on a bond between two like atoms of a non-metal or metalloid to those atoms.", "The remaining notes are on the crystal's structure and ground state.", "The gap in r²SCAN+rVV10 is typically 20 to 30% too narrow, by our tests."], "structure": {"cell": {"a": 7.153, "b": 9.149, "c": 11.325, "alpha": 82.58, "beta": 90.02, "gamma": 88.43}, "sites": [["Cd", "2i", 0.2498, 0.4171, 0.4957], ["C", "2i", 0.0755, -0.0003, 0.7284], ["C", "2i", 0.1076, 0.144, 0.6801], ["C", "2i", 0.1283, 0.8873, 0.6631], ["C", "2i", 0.2132, 0.9217, 0.5531], ["C", "2i", 0.2231, 0.5755, 0.076], ["C", "2i", 0.2272, 0.4652, 0.0018], ["C", "2i", 0.2421, 0.0693, 0.511], ["C", "2i", 0.3167, 0.5173, 0.8956], ["C", "2i", 0.3318, 0.8314, 0.0662], ["C", "2i", 0.3369, 0.1101, 0.3976], ["C", "2i", 0.367, 0.6598, 0.9068], ["C", "2i", 0.4713, 0.7624, 0.8233], ["O", "2i", 0.0862, 0.2894, 0.1288], ["O", "2i", 0.1642, 0.2381, 0.9527], ["O", "2i", 0.5039, 0.8901, 0.8353], ["N", "2i", 0.1548, 0.3224, 0.0296], ["N", "2i", 0.1873, 0.1776, 0.5743], ["N", "2i", 0.3072, 0.6928, 0.0175], ["N", "2i", 0.3727, 0.2472, 0.3692], ["N", "2i", 0.4676, 0.3042, 0.2734], ["H", "2i", 0.0103, 0.9755, 0.8147], ["H", "2i", 0.0692, 0.2366, 0.7268], ["H", "2i", 0.1026, 0.7737, 0.6969], ["H", "2i", 0.1651, 0.5759, 0.164], ["H", "2i", 0.2569, 0.836, 0.5002], ["H", "2i", 0.2589, 0.9215, 0.0109], ["H", "2i", 0.2756, 0.8182, 0.156], ["H", "2i", 0.3383, 0.4559, 0.8215], ["H", "2i", 0.3775, 0.0249, 0.3436], ["H", "2i", 0.4796, 0.8558, 0.0693], ["H", "2i", 0.4841, 0.4142, 0.2739], ["Cl", "2i", 0.0463, 0.5256, 0.648], ["Cl", "2i", 0.433, 0.6217, 0.3687]], "relaxed_in": "r²SCAN+rVV10", "starting_structure": "a measured one from the Crystallography Open Database"}, "values": {"mean_charges_e": {"Cd": 1.23, "C": 0.39, "O": -0.74, "N": -0.79, "H": 0.14, "Cl": -0.67}, "charges_of_unlike_sites_e": {"C1": -0.01, "C2": 0.55, "C3": -0.03, "C4": -0.03, "C5": 0.5, "C6": 0.34, "C7": 0.54, "C8": 0.01, "C9": 0.32, "C10": 0.64, "C11": 0.38, "C12": 1.5, "O1": -0.5, "O2": -0.51, "O3": -1.2, "N1": 0.28, "N2": -1.34, "N3": -1.3, "N4": -0.82, "N5": -0.8, "H1": 0.1, "H2": 0.11, "H3": 0.13, "H4": 0.17, "H5": 0.09, "H6": 0.09, "H7": 0.06, "H8": 0.13, "H9": 0.14, "H10": 0.1, "H11": 0.47}, "mean_basin_volumes_Å3": {"Cd": 15.9, "C": 9.2, "O": 17.4, "N": 11.1, "H": 6.0, "Cl": 31.2}}, "ground_state": {"method": "r²SCAN+rVV10", "program": "our DFT code", "energy_above_hull_meV_per_atom": 327, "magnetic_order": "none"}, "notes_on_the_results": {"notes": ["The remaining notes are on the crystal's structure and ground state.", "Its volume ends 6% smaller than in the measured structure from which it began. The calculation leaves out thermal and zero-point expansion."]}, "run_times": {"this_property": ["Our DFT code, r²SCAN+rVV10 single point with Bader charges (68 atoms, 60 k-points): 49 s on 16 vCPUs (AMD EPYC)."]}}